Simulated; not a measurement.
{"material": "amorphous SiO₂/largely crystalline HfO₂ with an oxide layer of 50% Be and 50% La, at 3.6×10¹⁴ cations/cm²", "family": "thinner and thicker dipole layers between amorphous silica and largely crystalline hafnia", "design": {"dopant": "La", "codopant": "Be", "share": 50, "cations": 4}, "added_cations_1e14_per_cm2": {"Be": 1.81, "La": 1.81}, "method": "Learned potentials made this structure. NEP89 quenched the two films, and PET-MAD relaxed them, and then, with every mass set to 25 u, melted the middle of the stack at 5000 K, held it at 3200 K for 4.5 ps, cooled it to 1400 K in 9 ps and then to 100 K, and relaxed it. r²SCAN at 500 eV (PAW, Γ point, dipole correction) then relaxed it for up to 12 steps, towards 0.12 eV/Å. Atoms tagged 0 stayed where the potentials put them, and those tagged 2 moved as one body. The undoped stacks' and crystalline oxides' values were calculated beforehand in the DFT code, with the same PAW files. A threshold shift is the vacuum step of a blank, which is the same stack with a layer of HfO₂, less this stack's. The blank's layer has as many cations as this one. What HSE06 adds to the blank is taken from a blank with eight. No cell was tested for whether bonds still join the silica to the hafnia.", "check_against_measurements": "At this dose the method failed its check. With La, Al and Y, mean shifts from the blank were 0.165 V off, where predicting no shift gives 0.166, though the three came out in the measured order. From the stack with no layer, which wasn't the check's zero, they were 0.05 V off. The measured values were interpolated or scaled from other doses, and the other elements and quantities are unchecked at this one. No measured shift was compared for Be. Measured with La alone, in other stacks: −55 mV for each 10¹⁴/cm² (Suarez-Segovia et al., IEEE Electron Device Letters), and −0.35 V from a cap of unknown dose (Sato et al., VLSI Symposium 2008).", "limits": "There is no silicon channel, gate metal or fixed charge, and the layer was put at the interface by hand. The potentials have no explicit long-range electrostatics. PET-MAD's energies favour large dipoles more than r²SCAN's do, so it probably exaggerates differences between layers. The slab's free faces can set its gap. The melt's height is fixed by an assumed volume for each oxide, which the added thickness mostly repeats.", "note": "This is one small glass. Its step scatters from glass to glass by 0.6 to 1.2 V, depending on the layer, so only the mean of many is a prediction. A state's shares are as the DFT code divides it among the atoms, and another division would give other shares.", "zero_of_the_shifts": "The blank only adds HfO₂ to HfO₂, which should shift nothing, yet its vacuum step lies 0.21 ± 0.05 V from that of the stack with no layer, for an unknown cause. So the zero of these shifts is unsure by about that much, and those from the blank were mostly more negative than the measured ones.", "threshold_shift_of_all_cells_V": {"mean": -0.301, "standard_error": 0.077, "cells": 127, "mean_from_the_stack_with_no_layer": -0.089}, "r2SCAN": {"vacuum_step_hafnia_less_silica_eV": -1.422, "slab_gap_eV": 4.339, "highest_filled_state_shares": {"O": 0.95, "Si": 0.0, "Hf": 0.04, "La": 0.0, "Be": 0.0}, "lowest_empty_state_shares": {"O": 0.39, "Si": 0.0, "Hf": 0.61, "La": 0.0, "Be": 0.0}, "threshold_shift_V": -0.19, "largest_force_left_eV_per_angstrom": 0.325, "dopants": {"Be": {"effective_coordination_number": 3.34, "oxygen_bond_angstrom": 1.574, "share_of_its_oxygens_on_Si": 0.29, "share_of_its_oxygens_on_Hf": 0.71}, "La": {"effective_coordination_number": 4.27, "oxygen_bond_angstrom": 2.347, "share_of_its_oxygens_on_Si": 0.56, "share_of_its_oxygens_on_Hf": 0.67}}, "Si_O_Si_bridges": 42, "oxygens_on_one_Si": 12, "O_O_bonds": 0}, "structure_from_the_learned_potentials": {"cell_angstrom": [10.5, 10.5, 27.0], "elements": "O O O O O O Si O O O O Si O Si O O O O O O Si Si O O O Si O O Si Si O O Si O O O Si Si O O O Si O Si O Si O O O O O Si Si Si O O Si Si O Si O Si O Si O O O Si O O O Si O Hf Hf O O Hf O Hf Hf O O Hf O O Hf O O O O O Hf Hf Hf O O O O O O Hf O Hf O O O Hf O Hf O Hf Hf Hf O O Hf O O O O O O Hf O O O O O O O O Hf O O O Hf Hf O O Hf Hf O O La Be O O Be La O O O", "tags": "011100101001001010101011100101000010110010110100011001110010010011011101122211221122222221111111222122221222111221111121211112221121122121222111111111111", "positions_angstrom": [[5.513, 0.102, 5.415], [9.592, 0.52, 9.488], [8.252, 7.066, 11.971], [6.669, 6.698, 9.755], [1.048, 9.253, 6.179], [4.401, 6.578, 8.304], [4.33, 3.838, 9.551], [0.268, 1.223, 5.374], [3.332, 0.825, 12.9], [9.171, 1.807, 7.36], [7.974, 6.078, 5.246], [5.981, 3.254, 12.175], [6.774, 4.021, 6.224], [9.333, 6.546, 7.988], [6.931, 1.948, 11.966], [2.059, 8.61, 8.493], [8.23, 8.707, 9.835], [5.366, 3.629, 8.306], [9.314, 6.43, 9.592], [2.837, 3.448, 8.866], [5.366, 7.505, 9.222], [8.251, 4.642, 6.025], [4.026, 5.267, 10.23], [6.795, 7.018, 16.68], [3.061, 5.976, 12.49], [6.03, 10.327, 8.43], [4.247, 4.987, 6.262], [6.419, 0.264, 9.946], [10.263, 1.562, 8.513], [1.703, 8.673, 10.071], [8.074, 7.434, 7.433], [4.642, 2.486, 6.007], [9.298, 1.867, 5.74], [9.106, 3.44, 5.303], [8.538, 10.403, 11.685], [2.879, 0.58, 5.914], [6.949, 0.394, 11.52], [1.645, 5.083, 12.552], [4.71, 0.629, 7.889], [7.489, 8.835, 5.319], [1.985, 1.811, 10.792], [4.408, 0.924, 6.299], [0.154, 8.919, 10.63], [2.196, 0.602, 11.83], [7.22, 0.104, 7.376], [3.445, 6.528, 11.009], [5.75, 8.758, 8.192], [9.016, 5.047, 7.414], [2.831, 7.26, 6.358], [2.522, 9.791, 10.884], [0.794, 0.324, 12.666], [1.318, 0.357, 6.295], [1.547, 7.996, 7.085], [1.647, 3.17, 10.0], [2.002, 7.18, 10.595], [1.496, 4.353, 11.086], [7.268, 7.373, 6.0], [4.265, 6.544, 6.682], [6.154, 9.943, 12.506], [5.257, 3.793, 6.693], [1.049, 0.831, 7.832], [5.49, 6.885, 15.66], [5.643, 7.14, 6.039], [7.098, 10.354, 5.764], [4.977, 3.114, 10.862], [4.503, 7.734, 10.615], [0.276, 7.023, 7.368], [9.274, 9.783, 10.403], [4.722, 5.449, 15.914], [0.242, 2.924, 9.228], [8.124, 0.929, 5.102], [8.088, 7.172, 10.373], [0.39, 10.339, 15.706], [0.394, 1.74, 21.467], [0.395, 6.995, 21.465], [5.647, 2.893, 21.889], [3.374, 10.478, 16.102], [0.063, 1.173, 14.342], [9.148, 8.145, 21.89], [9.146, 9.58, 20.361], [0.347, 3.108, 17.485], [7.723, 10.024, 16.128], [2.14, 8.143, 21.891], [7.394, 6.996, 21.47], [7.394, 0.491, 19.881], [3.894, 0.491, 19.879], [2.145, 4.329, 20.368], [5.645, 8.144, 21.898], [9.145, 5.702, 21.839], [5.71, 4.755, 18.277], [2.139, 8.427, 14.46], [9.035, 9.606, 18.237], [8.636, 8.189, 16.53], [5.755, 3.136, 15.524], [7.467, 0.864, 17.713], [4.499, 8.111, 15.934], [7.398, 3.217, 20.074], [3.895, 5.742, 19.883], [0.398, 5.734, 19.886], [2.221, 9.675, 18.228], [0.396, 3.208, 20.076], [3.894, 6.993, 21.47], [5.642, 0.453, 21.835], [2.144, 9.578, 20.36], [5.232, 3.249, 13.62], [0.395, 8.458, 20.067], [2.147, 5.7, 21.84], [5.646, 4.333, 20.364], [0.552, 5.023, 16.238], [3.704, 1.004, 17.704], [0.39, 8.129, 16.921], [5.644, 9.581, 20.366], [9.148, 4.331, 20.368], [7.566, 5.041, 17.433], [6.014, 6.986, 14.121], [1.946, 4.368, 18.28], [3.812, 5.017, 17.666], [5.591, 0.219, 18.079], [2.143, 2.89, 21.897], [9.542, 1.564, 17.661], [3.895, 3.216, 20.079], [7.117, 2.779, 17.141], [4.151, 2.94, 16.884], [2.534, 8.559, 16.352], [2.608, 6.726, 17.405], [9.144, 0.45, 21.834], [3.896, 8.464, 20.081], [0.394, 0.484, 19.882], [6.931, 4.593, 12.326], [9.296, 4.236, 18.251], [7.394, 5.743, 19.886], [0.422, 2.751, 15.501], [0.354, 10.462, 17.719], [9.145, 2.892, 21.894], [5.643, 5.702, 21.838], [8.876, 7.419, 14.712], [7.395, 1.747, 21.463], [0.567, 6.256, 17.764], [7.394, 8.465, 20.079], [2.143, 0.448, 21.832], [3.894, 1.743, 21.464], [7.602, 5.994, 13.574], [1.702, 1.654, 17.82], [9.012, 6.588, 17.683], [0.216, 8.165, 13.298], [7.489, 0.57, 14.955], [7.332, 4.708, 15.382], [1.699, 4.017, 13.744], [0.931, 4.138, 15.012], [4.596, 9.934, 14.058], [6.097, 1.209, 15.184], [0.387, 6.047, 12.843], [8.698, 1.103, 14.249]]}, "structure_after_r2SCAN": {"cell_angstrom": [10.5, 10.5, 27.0], "elements": "O O O O O O Si O O O O Si O Si O O O O O O Si Si O O O Si O O Si Si O O Si O O O Si Si O O O Si O Si O Si O O O O O Si Si Si O O Si Si O Si O Si O Si O O O Si O O O Si O Hf Hf O O Hf O Hf Hf O O Hf O O Hf O O O O O Hf Hf Hf O O O O O O Hf O Hf O O O Hf O Hf O Hf Hf Hf O O Hf O O O O O O Hf O O O O O O O O Hf O O O Hf Hf O O Hf Hf O O La Be O O Be La O O O", "tags": "011100101001001010101011100101000010110010110100011001110010010011011101122211221122222221111111222122221222111221111121211112221121122121222111111111111", "positions_angstrom": [[5.513, 0.102, 5.415], [9.591, 0.511, 9.514], [8.14, 6.973, 11.903], [6.662, 6.661, 9.663], [1.048, 9.253, 6.179], [4.401, 6.578, 8.304], [4.318, 3.766, 9.518], [0.268, 1.223, 5.374], [3.095, 0.697, 12.92], [9.171, 1.807, 7.36], [7.974, 6.078, 5.246], [5.977, 3.088, 11.9], [6.774, 4.021, 6.224], [9.333, 6.546, 7.988], [7.125, 1.957, 11.622], [2.059, 8.61, 8.493], [8.219, 8.681, 9.817], [5.366, 3.629, 8.306], [9.314, 6.406, 9.584], [2.837, 3.448, 8.866], [5.368, 7.504, 9.205], [8.251, 4.642, 6.025], [4.169, 5.181, 10.268], [6.332, 6.671, 16.383], [3.096, 5.962, 12.46], [6.03, 10.327, 8.43], [4.247, 4.987, 6.262], [6.362, 0.082, 10.011], [10.263, 1.562, 8.513], [1.704, 8.539, 10.066], [8.074, 7.434, 7.433], [4.642, 2.486, 6.007], [9.298, 1.867, 5.74], [9.106, 3.44, 5.303], [8.549, 10.25, 11.723], [2.879, 0.58, 5.914], [6.985, 0.359, 11.524], [1.734, 5.0, 12.574], [4.71, 0.629, 7.889], [7.489, 8.835, 5.319], [2.026, 1.633, 10.6], [4.408, 0.924, 6.299], [0.134, 8.778, 10.534], [2.032, 0.528, 11.766], [7.22, 0.104, 7.376], [3.488, 6.437, 10.963], [5.75, 8.758, 8.192], [9.016, 5.047, 7.414], [2.831, 7.26, 6.358], [2.473, 9.608, 10.999], [0.518, 0.339, 12.354], [1.318, 0.357, 6.295], [1.547, 7.996, 7.085], [1.68, 3.078, 9.986], [2.048, 7.014, 10.445], [1.639, 4.175, 11.152], [7.268, 7.373, 6.0], [4.265, 6.544, 6.682], [6.2, 10.193, 12.779], [5.257, 3.793, 6.693], [1.049, 0.831, 7.832], [5.073, 6.524, 15.32], [5.643, 7.14, 6.039], [7.098, 10.354, 5.764], [4.883, 2.839, 10.706], [4.529, 7.694, 10.632], [0.276, 7.023, 7.368], [9.307, 9.723, 10.372], [4.323, 5.077, 15.494], [0.239, 2.914, 9.249], [8.124, 0.929, 5.102], [8.056, 7.128, 10.317], [-0.275, 9.952, 15.14], [-0.1, 1.342, 20.978], [-0.1, 6.597, 20.976], [5.153, 2.495, 21.4], [2.949, 10.053, 15.678], [-0.649, 0.913, 13.908], [8.654, 7.746, 21.401], [8.651, 9.182, 19.873], [-0.157, 2.718, 16.96], [7.149, 9.512, 15.514], [1.645, 7.744, 21.403], [6.9, 6.598, 20.982], [6.9, 0.093, 19.392], [3.399, 0.092, 19.39], [1.65, 3.931, 19.88], [5.15, 7.746, 21.409], [8.65, 5.304, 21.35], [5.208, 4.371, 17.817], [1.876, 8.168, 14.087], [8.537, 9.258, 17.724], [8.115, 7.847, 16.198], [5.343, 2.827, 15.252], [6.882, 0.478, 17.0], [4.082, 7.73, 15.64], [6.904, 2.819, 19.585], [3.4, 5.344, 19.395], [-0.097, 5.335, 19.397], [1.736, 9.311, 17.757], [-0.098, 2.81, 19.588], [3.4, 6.595, 20.981], [5.147, 0.055, 21.347], [1.649, 9.18, 19.871], [5.23, 2.902, 13.307], [-0.1, 8.059, 19.578], [1.653, 5.302, 21.351], [5.152, 3.935, 19.876], [-0.021, 4.647, 15.8], [3.249, 0.629, 17.235], [-0.024, 7.771, 16.451], [5.15, 9.183, 19.877], [8.654, 3.933, 19.879], [7.118, 4.732, 17.113], [5.658, 6.757, 13.813], [1.434, 3.963, 17.793], [3.314, 4.599, 17.2], [5.109, -0.25, 17.661], [1.648, 2.492, 21.408], [9.046, 1.182, 17.07], [3.4, 2.818, 19.59], [6.682, 2.51, 16.767], [3.65, 2.573, 16.497], [2.121, 8.14, 16.023], [2.129, 6.299, 16.967], [8.649, 0.052, 21.345], [3.401, 8.066, 19.592], [-0.1, 0.085, 19.393], [6.769, 4.5, 11.954], [8.853, 3.866, 17.79], [6.899, 5.345, 19.397], [0.08, 2.424, 14.92], [-0.14, 10.101, 17.182], [8.65, 2.494, 21.405], [5.148, 5.304, 21.349], [8.563, 6.99, 14.478], [6.9, 1.349, 20.974], [0.073, 5.872, 17.32], [6.899, 8.066, 19.59], [1.649, 0.05, 21.344], [3.399, 1.345, 20.976], [7.288, 5.754, 13.393], [1.201, 1.255, 17.277], [8.562, 6.268, 17.379], [-0.156, 7.9, 13.174], [6.793, 0.143, 14.299], [6.977, 4.48, 15.049], [1.854, 4.028, 13.828], [0.656, 3.859, 14.664], [4.12, 9.437, 13.716], [5.565, 0.839, 15.188], [0.371, 5.842, 12.727], [7.994, 1.075, 14.133]]}, "run_times": ["melt and quench of 2 cells with the learned potential PET-MAD, 64 runs (153 atoms): 1,815 to 4,744 s each on 4 vCPUs (AMD EPYC, Intel Xeon).", "r²SCAN relaxation, 127 runs (153 atoms): 96 to 649 s each on 16 vCPUs (AMD EPYC, Intel Xeon).", "HSE06 single point, 4 runs (153 atoms): 370 to 755 s each on 16 vCPUs (AMD EPYC, Intel Xeon)."]}